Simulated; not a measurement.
{"formula": "Y2WMnSi2C", "space_group": "Cm", "property": "magnetic ground state among collinear orders", "method": {"name": "r²SCAN", "program": "dft", "known_error": "On metals of V to Ni other than oxides and halides in our tests, it told rightly whether a magnet has a net moment or is an antiferromagnet in 82 of 96, made strong magnets' net moments 14% too large on average, and gave moments to 13 of 22 that have no magnetic order. Its competing phases and elements may have used any of our builds. Put on one zero, their energies agreed within 0.13 meV per atom in nine of ten, but about one magnetic run in fifty ended in another state."}, "notes": ["The moments are spins alone, and a site's is that within a sphere whose radius is about 0.4 of its atom's shortest bond.", "A label such as Si1 counts that element's sites, in the structure's order.", "The values with spin–orbit coupling rest on a further run, with no atom moved and the spins started along c. All the others leave it out.", "Plain r²SCAN's moments in the antiferromagnetic metals that we tested were about right where the measured ones are large, but 1 to 2 μB too high where those are about 2 μB or less. Plain r²SCAN also gives moments, small or large, to many metals that have no magnetic order."], "caution": "Some of these results are doubtful; see the notes after them.", "structure": {"cell": {"a": 10.824, "b": 3.843, "c": 7.037, "beta": 125.9}, "sites": [["Y", "2a", 0, 0, 0], ["Y", "2a", 0.1422, 0, 0.5889], ["W", "2a", 0.3661, 0, 0.2136], ["Mn", "2a", 0.7756, 0, 0.3741], ["Si", "2a", 0.4271, 0, 0.6169], ["Si", "2a", 0.705, 0, 0.9628], ["C", "2a", 0.5739, 0, 0.2957]], "relaxed_in": "r²SCAN", "starting_structure": "a calculated one from the Open Quantum Materials Database"}, "values": {"magnetic_order": "antiferromagnetic", "kind_of_order_is_decided_in_this_method": true, "net_moment_μB_per_formula_unit": 0.0, "site_moments_μB": {"W": [0.07, -0.07], "Mn": [2.16, -2.16], "Si1": [0.04, -0.04], "C": [0.1, -0.1]}, "with_spin_orbit": {"sizes_of_spin_moments_μB": {"Mn": 2.15}}, "without_it_on_the_same_k_points": {"sizes_of_spin_moments_μB": {"Mn": 2.15}}, "list_of_orders": [{"order": "the ground state's order (spins opposed in none of the Mn–Mn pairs at 3.84 Å, none at 5.74 Å, all at 6.15 Å and all at 7.04 Å)", "energy_meV_per_magnetic_atom": -15.0}, {"order": "spins opposed in none of the Mn–Mn pairs at 3.84 Å, none at 5.74 Å, half at 6.15 Å and half at 7.04 Å", "energy_meV_per_magnetic_atom": -5.9}, {"order": "parallel spins", "energy_meV_per_magnetic_atom": 0}, {"order": "spins opposed in none of the Mn–Mn pairs at 3.84 Å, all at 5.74 Å, all at 6.15 Å and none at 7.04 Å", "energy_meV_per_magnetic_atom": 36}, {"order": "spins opposed in all of the Mn–Mn pairs at 3.84 Å, half at 5.74 Å, half at 6.15 Å and none at 7.04 Å", "energy_meV_per_magnetic_atom": 96}]}, "ground_state": {"method": "r²SCAN", "program": "dft", "energy_above_hull_meV_per_atom": 27}, "notes_on_the_results": {"notes": ["By their coarse meshes of k-points, the list's energies can be several meV off.", "Spins are parallel out to 5.74 Å, and opposed in all of the Mn–Mn pairs at 6.15 Å and in all at 7.04 Å. The spins form alternating (001) layers, 5.7 Å apart.", "This is the lowest state found from 12 collinear starts. The list's distances and energies, per Mn, are from rougher runs with fewer k-points, on the structure relaxed from parallel spins. With the two compared states relaxed and with the full k-points, this state lies 16.4 meV per Mn below parallel spins. The list leaves out further states, from +57 up."]}}